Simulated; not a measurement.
{"formula": "RbIO4", "space_group": "I4_1/a", "property": "elastic stiffness", "method": {"name": "r²SCAN, from the stresses under strains of about 1% with the atoms relaxed, at 0 K", "program": "dft", "known_error": "In our tests of r²SCAN on semiconductors and insulators without moments, the bulk modulus was typically 6% from the measured one (167 crystals), and the shear modulus 4%, mostly too high (57)."}, "notes": ["The constants are the independent ones, in Voigt's notation, with x along a and y in the plane of a and b.", "The first three moduli are a polycrystal's, as Hill's means of Reuss's and Voigt's bounds, and they give the sound speeds and the Debye temperature. The hydrostatic bulk modulus is a single crystal's, in the limit of zero pressure. The minimum conductivity is Cahill's estimate of what vibrations alone would carry in the same solid fully disordered, at high temperature, and isn't the crystal's.", "An elastically stable crystal can still have unstable vibrations.", "The values leave out spin–orbit coupling.", "The remaining notes are on the crystal's structure and ground state.", "The gap in r²SCAN is typically 20 to 30% too narrow, by our tests."], "structure": {"origin_choice": 2, "cell": {"a": 5.954, "c": 12.894}, "sites": [["Rb", "4a", 0, 0.25, 0.125], ["I", "4b", 0, 0.25, 0.625], ["O", "16f", 0.1263, 0.0386, 0.7027]], "relaxed_in": "r²SCAN", "starting_structure": "a measured one from the Crystallography Open Database"}, "values": {"bulk_modulus_GPa": 22.7, "shear_modulus_GPa": 10.9, "young_modulus_GPa": 28.3, "poisson_ratio": 0.29, "elastically_stable": true, "elastic_constants_GPa": {"C11": 35.3, "C12": 20.1, "C13": 15.3, "C33": 33.3, "C44": 12.3, "C66": 15.8, "C16": -4.1}, "density_g_per_cm3": 4.02, "hydrostatic_bulk_modulus_GPa": 22.7, "bulk_modulus_bounds_GPa": [22.7, 22.8], "shear_modulus_bounds_GPa": [10.3, 11.6], "universal_anisotropy_index": 0.68, "bulk_over_shear_modulus": 2.08, "young_moduli_along_x_y_z_GPa": [19.9, 19.9, 24.8], "linear_compressibilities_along_x_y_z_per_TPa": [13.1, 13.1, 18.0], "longitudinal_sound_speed_km_per_s": 3.05, "transverse_sound_speed_km_per_s": 1.65, "mean_sound_speed_km_per_s": 1.84, "debye_temperature_K": 205, "minimum_lattice_thermal_conductivity_W_per_m_K": 0.5}, "measured": ["Measured: density 3.918 g/cm³ (289 K).", "Measured: density 3.918 g/cm³ (tetragonal H0_4)."], "ground_state": {"method": "r²SCAN", "program": "dft", "energy_above_hull_meV_per_atom": 93, "magnetic_order": "none"}, "run_times": {"this_property": ["r²SCAN relaxation in a fixed cell for the elastic constants, 5 runs (12 atoms, 75 k-points): from 9 s (1 step) to 57 s (5 steps) on 4 vCPUs (Intel Xeon), summing to 2.5 min."]}}